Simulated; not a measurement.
{"formula": "SrCO3", "space_group": "Pnma", "property": "point defect", "of": {"defect": "O vacancy", "site": ["O", "8d", 0.0876, 0.0321, 0.8183]}, "method": {"name": "r²SCAN supercell at one k-point, searched from several starting structures in PBEsol, corrected for its size, and set against HSE06's band edges", "program": "VASP 6.6.1, with our DFT code for the band edges and the permittivity, and pydefect 0.10.1 for the correction", "known_error": "Seven anion vacancies' levels were 0.6 eV from measured ones on average; formation energies were 0.5 eV off for Schottky and Frenkel pairs, nearly all in halides, and a like calculation of neutral oxygen vacancies was 0.8 eV off."}, "notes": ["The remaining notes are on the crystal's structure and ground state.", "The gap in r²SCAN is typically 20 to 30% too narrow, by our tests."], "caution": "Some of these results are doubtful; see the notes after them.", "values": {"host_band_gap_eV": 6.44, "stable_charges": [2, 1, 0, -1, -2], "transition_levels": [{"charges": "+2/+1", "above_valence_band_eV": 1.49, "below_conduction_band_eV": 4.95}, {"charges": "+1/0", "above_valence_band_eV": 2.48, "below_conduction_band_eV": 3.97}, {"charges": "0/-1", "above_valence_band_eV": 5.61, "below_conduction_band_eV": 0.83}, {"charges": "-1/-2", "above_valence_band_eV": 5.81, "below_conduction_band_eV": 0.64}], "formation_energy_with_fermi_level_at_valence_band_top_eV": {"+2": -2.29, "+1": -0.8, "0": 1.67, "-1": 7.28, "-2": 13.09}, "formation_energy_with_fermi_level_in_mid_gap_eV": 1.67, "growth_for_these_energies": {"favours_the_defect": "most", "chemical_potentials_from_elements_at_0_K_eV": {"O": -3.18}, "in_equilibrium_with": ["elemental C", "solid SrO from the Materials Project"]}, "opposite_growth": {"chemical_potentials_from_elements_at_0_K_eV": {"O": -1.1}, "in_equilibrium_with": ["O₂ gas at 1000 K and 1 bar"], "adds_to_formation_energy_eV": 2.08}, "unpaired_electrons": {"+2": 0, "+1": 1, "0": 0, "-1": 1, "-2": 0}, "capture_of_a_carrier": {"charge_before": 1, "captures": "electron", "zero_phonon_line_eV": 3.97, "relaxation_energy_eV": 1.8, "mean_phonon_energy_meV": 104, "huang_rhys_factor": null, "classical_barrier_to_nonradiative_capture_eV": 0.65, "emission_peak_if_radiative_eV": 2.17, "emission_width_at_300_K_eV": 1.04}}, "structure": {"cell": {"a": 5.987, "b": 5.114, "c": 8.434}, "sites": [["Sr", "4c", 0.2434, 0.25, 0.0837], ["C", "4c", 0.087, 0.25, 0.7416], ["O", "4c", 0.0963, 0.25, 0.5894], ["O", "8d", 0.0876, 0.0321, 0.8183]], "relaxed_in": "r²SCAN", "starting_structure": "a measured one from the Crystallography Open Database"}, "ground_state": {"method": "r²SCAN", "program": "our DFT code", "energy_above_hull_meV_per_atom": 0, "magnetic_order": "none"}, "notes_on_the_results": {"notes": ["Charges from +2 to −2 were calculated, in a supercell of 80 atoms whose images lie 10.3 Å apart. There, at one mean-value k-point, away from Γ, VASP relaxed ten defect structures with PBEsol, and then, with r²SCAN, the best at each charge that the defect held. A relaxation stops, often at its first step in the second functional, once it is predicted to gain under 4 meV more in the first or 8 meV in the second, and that gain is counted. One that runs out of steps may have up to 50 meV left. The size correction (after Kumagai and Oba) uses a static permittivity of 6.3 to 7.9 by axis. Of two sites it is on the one that is lowest at a charge of +2, by 0.11 eV in PBEsol. Its other charges were started only there, and on another site its levels may differ.", "Aligned by the mean electrostatic potential, HSE06's valence-band top lies 0.89 eV below r²SCAN's, and its conduction-band bottom 0.46 eV above r²SCAN's, whose gap is 5.09 eV with the supercell's settings. Unless it is said below, a deep level stays put while those edges move, so its depth changes by that edge's shift.", "At a charge of +2, its nearest C (at first 1.29 Å away) moves about 0.35 Å outwards. At a charge of +1, with one unpaired electron and 96% of the atoms' spin on one C and two O, its nearest C (at first 1.29 Å away) moves about 0.05 Å inwards. At a charge of 0, its nearest C (at first 1.29 Å away) moves about 0.2 Å inwards. At a charge of −1, with one unpaired electron and 46% of the atoms' spin on one C, its nearest C (at first 1.29 Å away) moves about 0.2 Å outwards. At a charge of −2, its nearest C (at first 1.29 Å away) moves about 0.05 Å outwards.", "At a charge of +1 the defect can capture an electron from the conduction-band bottom, which frees 3.97 eV. The atoms then move, by 3.7 amu^½ Å in mass-weighted distance, and give 1.80 eV to phonons, so the emission peaks at 2.17 eV. Of that relaxation, 0.46 eV is the correction for the cell's size, mostly for the ions' polarisation beyond it. The motion and its forces are only those within the cell. By the forces that set off that motion, the phonons' mean energy is 104 meV, and so the Huang–Rhys factor is 17. That makes the band 1.02 eV wide at half its height in the cold, and 1.04 eV at 300 K. The two states' parabolas cross 0.65 eV up, which is the classical barrier to capture without light. Any error in HSE06's gap passes into these energies. Stiff modes rule the phonons' mean energy, and far softer ones the atoms' motion, so that Huang–Rhys factor can't be trusted. The electron is taken from its band's edge, though by this method it first traps itself in this crystal, by 1.21 eV, which would lower the zero-phonon line by as much. In our tests in GaN, this method's emission peaks were 0.15 to 0.9 eV too low.", "O₂ is taken as no richer than at 1000 K and 1 bar, and all else is at 0 K. With the Fermi level less than 1.15 eV above the valence-band top its energy is below zero, so it would form until it had pushed the Fermi level back.", "By this method, the last electron at a charge of −1 and −2 is bound hardly more deeply, if at all, than one that traps itself in the perfect crystal, which gains 1.21 eV with its self-interaction avoided. So it may belong or pass to the host, and those charges may not be stable. The charge −1 is stable by only 0.10 eV, which is within this method's error, so it may not be stable at all. HSE06 often makes so wide a gap too narrow, by a few tenths of an eV or, in the widest, by over 2 eV, so levels may lie further from one edge or both than is given, and one just inside the true gap may be missed. The edges' error also passes into the formation energies of charged states, and of those with a shallow or localised carrier."]}, "run_times": {"this_property": ["Our DFT code, r²SCAN single point (20 atoms, 36 k-points): 4 s on 4 vCPUs (AMD EPYC).", "Our DFT code, HSE06 single point with band energies (20 atoms, 24 k-points, bands at 1 k-point): 35 s on 16 vCPUs (Intel Xeon).", "Our DFT code, r²SCAN single point with band energies (20 atoms, 90 k-points, bands at 4 k-points): 10 s on 4 vCPUs (AMD EPYC).", "Our DFT code, r²SCAN DFPT Γ-point phonons, permittivity and Born charges with their ground state (20 atoms, 36 k-points, further k-points of its own for the field's response): 32 s on 16 vCPUs (AMD EPYC).", "pydefect, finite-size charge corrections, 14 runs: 2 to 3 s each on 4 vCPUs, summing to 31 s.", "Its runs, timed or not, include those on the perfect crystal, and any on an element, but not those behind its hull of competing phases."]}}